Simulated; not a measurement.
{"formula": "TiN", "space_group": "Fm-3m", "property": "relaxed structure and ground state", "method": {"name": "rev-vdW-DF2", "program": "VASP 6.6.1", "in_general": "The crystal is relaxed with density functional theory in VASP, a plane-wave PAW code, using rev-vdW-DF2, a nonlocal van der Waals functional, with spin. DFT starts from a learned potential's guess (PET-MAD or PET-OMat) where that lies near the starting structure, and from the starting structure too where the guess goes far. A few collinear magnetic orders are tried wherever a moment survives, and the relaxation keeps the starting symmetry unless such an order lowers it. All this is at 0 K, for perfectly ordered crystals, without zero-point energy, spin–orbit coupling or a Hubbard U. VASP gives the energies, forces and stresses, and our own optimiser moves the atoms and the cell, with the stress corrected for the finite cutoff."}, "values": {"volume_Å3_per_atom": 9.44, "density_g_per_cm3": 5.44, "formation_energy_eV_per_atom": -1.928, "band_gap_eV": 0.0, "magnetic_order": "none"}, "structure": {"cell": {"a": 4.227}, "sites": [["Ti", "4a", 0, 0, 0], ["N", "4b", 0.5, 0.5, 0.5]], "relaxed_in": "rev-vdW-DF2", "starting_structure": "a measured one from the Crystallography Open Database", "before_relaxation": {"space_group": "Fm-3m", "cell": {"a": 4.238}, "sites": [["Ti", "4a", 0, 0, 0], ["N", "4b", 0.5, 0.5, 0.5]]}}, "measured": ["Measured at an unlisted temperature: a = 4.238 Å (Acta Chemica Scandinavica, 1954; COD 1100036). The relaxed volume is 0.8% smaller."], "notes_on_the_results": {"notes": ["Relaxed TiN: space group Fm-3m, 2 atoms in the primitive cell, 9.44 Å³ per atom, 5.44 g/cm³", "Neighbours: Ti has 6 N at 2.11 Å and 12 Ti at 2.99 Å [TiN₆ octahedron]. N has 6 Ti at 2.11 Å.", "Formation energy: −1.928 eV per atom, from ω-Ti (space group P6/mmm; rev-vdW-DF2 puts this form 11 meV per atom lower than hcp Ti) and N₂ molecules.", "Magnetism: no moments. No lower state came from starting with parallel spins.", "Band gap (rev-vdW-DF2): none, so it is a metal. The density of states at the Fermi level, averaged over about 0.1 eV, is 0.42 per eV per atom."]}, "run_times": {"this_calculation": ["VASP, rev-vdW-DF2 single point, 3 runs (2 atoms, light settings): from 13 s (13×13×13 k-mesh, spin-polarised) to 32 s (6×6×6 k-mesh, spin-polarised) on 16 vCPUs, summing to 58 s.", "The learned potential PET-OMat, finite-difference Hessian to precondition DFT's relaxation, 2 runs (2 atoms): 5 to 8 s each on 4 vCPUs (Intel Xeon).", "VASP, rev-vdW-DF2 relaxation, 2 runs (2 atoms, 3 steps): 35 s (18×18×18 k-mesh) and 42 s (13×13×13 k-mesh) on 16 vCPUs.", "VASP, rev-vdW-DF2 single point with band energies (2 atoms, 13×13×13 k-mesh, bands at 182 k-points): 29 s on 16 vCPUs (AMD EPYC).", "Together these used 45 vCPU-minutes."]}}